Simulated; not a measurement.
{"formula": "TbCo2Ge2", "space_group": "I4/mmm", "property": "phonon-limited electrical resistivity", "method": {"name": "An attempt at harmonic phonons and their coupling to the electrons by linear response in r²SCAN, without spin–orbit coupling, and then at the Boltzmann equation, whose result our own script scales to the converged plasma energy", "program": "our DFT code", "known_error": "In our tests it gave 0.35 to 1.6 times the measured resistivities of 37 compounds, and typically 0.85 times, but no crystal in those tests has 4f moments."}, "notes": ["Spin fluctuations are left out, and if they are strong here they would add to the resistivity. The 4f moments of Tb, which would scatter the carriers too, are left out.", "The remaining notes are on the crystal's structure and ground state.", "Tb is calculated as trivalent, with its 4f electrons held in the core, so their moment and levels are left out. Its PAW file is pslibrary's, regenerated with an added f projector that was set by agreement with VASP.", "r²SCAN can give a metal moments that are too large, or that the real one lacks, and can choose the wrong order."], "caution": "Some of these results are doubtful; see the notes after them.", "structure": {"cell": {"a": 4.008, "c": 9.843}, "sites": [["Tb", "2a", 0, 0, 0], ["Co", "4d", 0, 0.5, 0.25], ["Ge", "4e", 0, 0, 0.3693]], "relaxed_in": "r²SCAN", "starting_structure": "a measured one from the Crystallography Open Database"}, "values": {"resistivity_300K_microohm_cm": null}, "ground_state": {"method": "r²SCAN", "program": "our DFT code", "energy_above_hull_meV_per_atom": 0, "magnetic_order_without_4f_moments": "antiferromagnetic"}, "notes_on_the_results": {"notes": ["No value is given. The ground state has moments, which a run in PBEsol didn't keep, and this calculation is of the crystal without them.", "The run's numbers follow all the same. They may be far off.", "Our DFT code relaxed the crystal again in r²SCAN, where its volume is 1.7% smaller and its cell's proportions change by 5%. Linear response gave its harmonic phonons and their coupling to the electrons, on a mesh that stands for a supercell 11 Å wide. The electrons' smearing of 0.4 eV, with which the phonons were calculated, can hide a weak charge-density wave. For the sums over the Fermi surface, the phonons and their coupling were interpolated onto a much denser mesh.", "By the Boltzmann equation, phonons give a perfect crystal 15.8 μΩ cm at 300 K, as the inverse of its mean conductivity. It is 23.4 in the plane of a and b, and 9.53 along c.", "Carriers, in r²SCAN: a plasma energy of 3.95 eV, 0.46 states per eV per atom at the Fermi level, and a root mean square speed of 0.45 × 10⁶ m/s. The plasma energy is a root mean square over directions. It is 3.17 in the plane of a and b, and 5.17 along c. The density of states is averaged over much less than 0.1 eV, and a mean over that range differs from it.", "Scattering: λ = 0.19, and λ_tr = 0.22 with each collision counted by how much it turns the current. Half of λ_tr comes from phonons under 16.3 meV. The lifetime, by Drude's formula, is 19.9 fs.", "In μΩ cm, the resistivity is 1207 λ_tr over the square of the plasma energy in eV, times 0.95 for how fully 300 K excites the phonons, and times 0.98 for the rest: the current favours the states that scatter least, and the bands change within kT of the Fermi level. With only the temperature and the phonons' excitation changed, as in Ziman's formula, it rises by 0.366% per K at 300 K, and falls to 2.42 μΩ cm at 77 K, where that formula errs high. Half of the resistivity at 77 K comes from phonons under 13.4 meV.", "The mean free path, weighted by the current, is 10.4 nm. A square wire 8 nm wide along c, the best of three directions at right angles, would have 18.1 μΩ cm, if its walls scatter every electron diffusely. Wires in other directions may differ: in our two tests on cubic metals, they gave up to 7% more in NiAl, and about twice as much in ReO₃.", "By Drude's formula, the resistivity is scaled from the plasma energy on the Fermi surface's mesh to the converged one. The mean free path isn't scaled, and its change with the mesh isn't given. With an eighth of the points on the mesh for the Fermi surface, the resistivity comes out within 1%, and the wire's differs by 1%. The full mesh's density of states is within 3% of the converged one. The phonons' own mesh wasn't refined. At q = (0.5, 0, 0.5) in the reciprocal axes of the cell that is given, where a distortion would double the primitive cell, the phonons are merely interpolated, so an instability there could be missed.", "The remaining notes are on the crystal's structure and ground state.", "In its magnetic order, a distortion strains the crystal by up to 1.1%, which is averaged out in the structure that is given."]}, "run_times": {"this_property": ["Our DFT code, r²SCAN single point, 2 runs (5 atoms): 4 s (128 k-points) and 6 s (1,125 k-points) on 4 vCPUs (AMD EPYC).", "Our DFT code, r²SCAN relaxation (5 atoms, 512 k-points, 6 steps): 9 s on 4 vCPUs (AMD EPYC).", "Our DFT code, r²SCAN DFPT electron–phonon coupling with its ground state, Boltzmann resistivity and Eliashberg equations (5 atoms, 432 k-points, 16-point q-mesh, 8,192-point fine k- and q-mesh): 35 min on 16 vCPUs (AMD EPYC).", "Together these used 9.3 vCPU-hours."]}}